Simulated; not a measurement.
{"formula": "Rb2VTe2S", "space_group": "P-1", "property": "refractive index and optical absorption", "method": {"name": "r²SCAN+rVV10 by independent particles, moved to HSE06's gap, without excitons, local fields, phonons or spin–orbit coupling", "program": "dft", "known_error": "In our tests on 54 crystals with direct gaps over 1.2 eV, it missed the refractive index measured below the gap by 3% on average, while Abbe numbers were about a quarter too high, and absorption near the edge was often only half the measured."}, "notes": ["The onsets share the error of HSE06's gap. We have no test on such crystals, and in our tests on other compounds of early transition metals HSE06 was usually wider than the measured gap, mostly an edge of absorption, by 0.4 to 1.0 eV.", "Coordinates of k are in the reciprocal axes of the conventional cell.", "The remaining notes are on the crystal's structure and ground state.", "Without spin–orbit coupling, a narrow gap in r²SCAN+rVV10 of a compound of Sb, Te, Hg or Tl can be too wide as well as too narrow."], "caution": "Some of these results are doubtful; see the notes after them.", "values": {"refractive_index_at_long_wavelengths": 2.29, "electronic_permittivity": 5.23, "refractive_index_at_589_nm": 2.61, "refractive_index_at_589_nm_by_polarisation": {"at 14° from a": 2.14, "at 32° from b": 2.77, "nearly perpendicular to the ab plane": 2.88}, "birefringence_at_long_wavelengths": 0.44, "birefringence_at_589_nm": 0.734, "abbe_number": null, "onset_of_direct_absorption_at_1_per_μm_eV": 1.99, "onset_above_band_gap_eV": 0.09, "onset_of_direct_absorption_at_10_per_μm_eV": 2.48, "direct_absorption_at_589_nm_per_μm": 2.3, "efficiency_of_an_ideal_solar_cell_0.5_μm_thick_by_direct_absorption_percent": 17.3}, "structure": {"cell": {"a": 7.319, "b": 7.844, "c": 8.868, "alpha": 76.21, "beta": 68.84, "gamma": 69.28}, "sites": [["Rb", "2i", 0.0817, 0.1719, 0.1706], ["Rb", "2i", 0.3414, 0.5809, 0.3172], ["V", "2i", 0.3914, 0.0415, 0.6527], ["Te", "2i", 0.1604, 0.3522, 0.7294], ["Te", "2i", 0.3949, 0.8131, 0.9019], ["S", "2i", 0.2925, 0.9459, 0.4863]], "relaxed_in": "r²SCAN+rVV10", "starting_structure": "a calculated one from the Open Quantum Materials Database"}, "ground_state": {"method": "r²SCAN+rVV10", "program": "dft", "energy_above_hull_meV_per_atom": 68, "magnetic_order": "none"}, "notes_on_the_results": {"notes": ["Every transition is moved up by 1.06 eV, which makes the least direct gap 1.99 eV, as in HSE06. The band gap in HSE06 is 1.90 eV, and without phonons nothing is absorbed between the two.", "The transition across r²SCAN+rVV10's least direct gap, at the zone-boundary point k = (0.5, 0, 0.5), is weak: its Kane energy 2|p|²/m is 0.05 eV, as a mean over polarisations. The first transition at that point whose mean Kane energy is 1 eV or more lies 1.25 eV higher.", "Some polarisation reaches 1 per μm at 1.99 eV, and at 2.44 eV all of them do, a spread of 0.46 eV. The first polarisation lies nearly perpendicular to the ab plane and the last at 19° from a, 72° apart. In between, the strongest absorption falls back to 0.01 per μm, at 2.33 eV.", "Up to 9 eV, the mean ε₂, smoothed by 0.1 eV, has peaks of 4.4 at 2.6 eV, 5.5 at 3.3 eV, 7.3 at 3.9 eV and 4.9 at 6.8 eV.", "Light of 589 nm lies above the direct gap, so the index there is the real part of a complex one, which we haven't tested and which can change fast with the wavelength. The mean index rises by 0.6116 from 656 to 486 nm, for an Abbe number of 2.6, which doesn't count, since the crystal absorbs at or near those wavelengths.", "Sunlight (AM1.5G) offers 17.0 mA/cm² above the band gap of 1.90 eV, of which a film 500 nm thick on a mirror, with no reflection at its front, absorbs 11.8 by direct transitions. With only the radiative loss of a perfect absorber with that gap, a film's efficiency would be 17.3%. That is as uncertain as the absorption near the edge.", "The shift exceeds the gap that it corrects, so the strength of the absorption near the edge is uncertain. If p, d or f levels of Te form a band edge, spin–orbit coupling mixes them, which can brighten a weak or forbidden transition, though not one that parity forbids, and can shrink the spread between polarisations.", "Spin–orbit coupling, which is left out, narrows the least direct gap by 0.07 eV, and may move the onsets by as much."]}, "run_times": {"this_property": ["HSE06 single point with band energies (12 atoms, 36 k-points, bands at 6 k-points): 64 s on 32 vCPUs (Intel Xeon).", "r²SCAN+rVV10 single point with independent-particle optics (12 atoms, 80 k-points, 154 bands, k·p interpolation between the k-points): 35 s on 16 vCPUs (Intel Xeon).", "r²SCAN+rVV10 single point with independent-particle optics (12 atoms, 80 k-points, 1 k-point for the optics, 31 empty bands): 34 s on 16 vCPUs (Intel Xeon).", "Together these used 53 vCPU-minutes."]}}